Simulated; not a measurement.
{"material": "Pd3Sn", "space_group": "Pm-3m (221)", "method": "Plane-wave PAW DFT in our DFT code, on a perfect, fully ordered crystal, which may really be disordered, or stable only at another pressure or temperature. The main method, r²SCAN, relaxed it at 0 K within its space group, and searched its primitive cell for a lower electronic or magnetic state. Its Fermi surface is in r²SCAN, PBEsol, LAK (the meta-GGA of Lebeda, Aschebrock and Kümmel), HSE06 and r²SCAN with spin–orbit coupling, all from that structure and any moments, with no further search. Spin–orbit coupling is left out unless it's named. The interpolated bands were cut into sheets at a row of energies, for a thermal mean at 295 K, and Chambers's formula was summed over the electrons' semiclassical orbits on them, without magnetic breakdown. Except in any section on phonons, the scattering isn't calculated. Every state is assumed to have either the same mean free path λ or the same relaxation time, whose size then cancels from the weak-field Hall coefficient.", "definitions": "The Hall tensor R is that of E = (R B) × J, and is negative for electrons. Its mean is a third of its trace. The Hall density is 1/|eR|, from that mean, and counts the carriers only for a single round pocket. ρλ is the resistivity times an equal path, and its mean is that of the mean conductivity. The Hall mobility is the size of the mean R over the mean resistivity, so in an anisotropic metal it mixes directions. It's left out where the anisotropy is extreme, or puts it above the mobility for every choice of axes. The ballistic conductance is per area of the named plane. x lies along a, y in the plane of a and b, and z at right angles to both.", "tests": "Our tests, as shares of a Hall tensor's largest component (or of 0.5e-10 m³/C, if that is more), for assumed scattering: in the main method, finer meshes and sheets moved about 4,000 metals' tensors at 0 K by a median 0.3%, about one in 100 by over 10%, and the worst by 56%. Our own sum over the triangles stands in for the orbits where the usual sheets failed, where ρλ differs over tenfold between directions, or where the tensors at 0 and 295 K lie very far apart. In PBEsol, VASP with BoltzTraP2 repeated 131 cells of up to 8 atoms within a median 2.5% for equal paths and 5% for equal times, though a tenth were over about 20% off, and the worst 73%. The finer settings moved the mean transverse magnetoresistance at 100 T nm by a median 0.3% of itself and up to 20%, where it's over 0.001%. HSE06's k-mesh is twice as coarse as the others', and neither it nor the phonons' meshes were tested.", "lab_check": "Our Hall coefficients missed their lab check, which was fixed beforehand for equal paths. In 15 nonmagnetic compounds at room temperature, two of them silicides and none an aluminide, the main method's differed from the measured ones by a median 59%, with one sign wrong, and 5 of 14 elements' signs were wrong too. For equal times the compounds' differed by 57%, with no sign wrong. With the phonons' own scattering they differed by 39%, with no sign wrong, in the 14 that gave a value. Most of the measurements are of films or were read off figures, and three doubtful ones were left out. Other studies of three of our worst misses, which we looked for only afterwards, differ from those used by up to tenfold and lie nearer to ours, so these figures may overstate our errors up to twofold.", "series": ["The Pd–Sn system: Hall coefficients", "Crystals in Pm-3m with 1 Sn and 3 X in the primitive cell: Hall coefficients", "Crystals in Pm-3m with 3 Pd and 1 X in the primitive cell: Hall coefficients"], "with_the_phonons'_scattering": {"method": "The linearised Boltzmann equation was solved at 295 K, at each functional's own 0 K lattice and without spin–orbit coupling, with harmonic phonons and their couplings from density-functional perturbation theory. It leaves out thermal expansion, anharmonicity, defects and all other scattering. The mean free path is ρλ over the resistivity, averaged over three axes.", "by_method": {"r²SCAN": {"Hall_coefficient_1e-10_m3_C": 59.7, "resistivity_uohm_cm": 24.1, "mean_free_path_nm": 18.8, "Hall_mobility_cm2_V_s": 250.0, "cell_lengths_A": [4.002, 4.002, 4.002]}, "PBEsol": {"Hall_coefficient_1e-10_m3_C": 30.1, "resistivity_uohm_cm": 32.5, "mean_free_path_nm": 17.1, "Hall_mobility_cm2_V_s": 93.0, "cell_lengths_A": [3.974, 3.974, 3.974]}, "RPBE": {"Hall_coefficient_1e-10_m3_C": 89.5, "resistivity_uohm_cm": 29.3, "mean_free_path_nm": 18.8, "Hall_mobility_cm2_V_s": 310.0, "cell_lengths_A": [4.074, 4.074, 4.074]}}, "the_resistivity's_lab_check": "This method missed its lab check. At room temperature the main method differed from the measured phonon-limited resistivities of 10 compounds by a factor of 1.6 on average (7 too low). Studies of one compound can differ by 70%. It differed from 16 less certain values, most of which include defects' resistance, by a factor of 1.9 on average (15 too low)."}, "Hall_coefficient_at_295_K_for_assumed_scattering_1e-10_m3_C": {"r²SCAN": {"equal_mean_free_paths": 45.7, "equal_relaxation_times": 39.1}, "PBEsol": {"equal_mean_free_paths": 47.3, "equal_relaxation_times": 51.2}, "LAK": {"equal_mean_free_paths": 30.8, "equal_relaxation_times": 25.5}, "HSE06": {"equal_mean_free_paths": 31.5, "equal_relaxation_times": 24.8}, "r²SCAN with spin–orbit coupling": {"equal_mean_free_paths": 44.0, "equal_relaxation_times": 40.6}}, "its_mean_for_equal_paths": {"sign": "All 5 methods with a value have it positive, though they share that assumption.", "range_across_methods_1e-10_m3_C": 16.5, "as_percent_of_their_mean_size": 41.0}, "from_that_mean": {"r²SCAN": {"sign": "as of holes", "Hall_density_1e22_per_cm3": 0.137, "Hall_density_per_atom": 0.0219, "Hall_mobility_for_each_nm_of_path_cm2_V_s": 10.0}, "PBEsol": {"sign": "as of holes", "Hall_density_1e22_per_cm3": 0.132, "Hall_density_per_atom": 0.0211, "Hall_mobility_for_each_nm_of_path_cm2_V_s": 8.2}, "LAK": {"sign": "as of holes", "Hall_density_1e22_per_cm3": 0.202, "Hall_density_per_atom": 0.0324, "Hall_mobility_for_each_nm_of_path_cm2_V_s": 8.54}, "HSE06": {"sign": "as of holes", "Hall_density_1e22_per_cm3": 0.198, "Hall_density_per_atom": 0.0318, "Hall_mobility_for_each_nm_of_path_cm2_V_s": 8.64}, "r²SCAN with spin–orbit coupling": {"sign": "as of holes", "Hall_density_1e22_per_cm3": 0.142, "Hall_density_per_atom": 0.0227, "Hall_mobility_for_each_nm_of_path_cm2_V_s": 9.56}}, "by_band_in_r²SCAN_for_equal_paths": {"about": "The bands near the Fermi level, upwards in energy, but for those with next to no part. Two that a screw axis sticks together on a face of the zone count as one.", "bands": [{"percent_of_the_conductivity": 0.0, "part_of_the_mean_Hall_coefficient_1e-10_m3_C": 0.013}, {"percent_of_the_conductivity": 0.0, "part_of_the_mean_Hall_coefficient_1e-10_m3_C": 0.013}, {"percent_of_the_conductivity": 0.6, "part_of_the_mean_Hall_coefficient_1e-10_m3_C": 0.575}, {"percent_of_the_conductivity": 73.1, "part_of_the_mean_Hall_coefficient_1e-10_m3_C": 52.9}, {"percent_of_the_conductivity": 26.3, "part_of_the_mean_Hall_coefficient_1e-10_m3_C": -7.41}, {"percent_of_the_conductivity": 0.1, "part_of_the_mean_Hall_coefficient_1e-10_m3_C": -0.383}]}, "magnetoresistance": {"about": "The rise of the resistivity in a field, in % and to no finer than 0.001, for equal paths. It depends only on the field times the path. A mean is over fields and currents along x, y and z. These values have no lab check.", "transverse_mean": {"r²SCAN": {"100 T nm": 2.8, "1000 T nm": 110.0}, "PBEsol": {"100 T nm": 3.2, "1000 T nm": 92.0}, "LAK": {"100 T nm": 2.2, "1000 T nm": 89.0}, "HSE06": {"100 T nm": 2.3, "1000 T nm": 100.0}, "r²SCAN with spin–orbit coupling": {"100 T nm": 2.3, "1000 T nm": 110.0}}, "longitudinal_mean": {"r²SCAN": {"100 T nm": 2.2, "1000 T nm": 48.0}, "PBEsol": {"100 T nm": 1.3, "1000 T nm": 15.0}, "LAK": {"100 T nm": 1.8, "1000 T nm": 54.0}, "HSE06": {"100 T nm": 2.0, "1000 T nm": 63.0}, "r²SCAN with spin–orbit coupling": {"100 T nm": 1.9, "1000 T nm": 57.0}}}, "Fermi_surface": {"r²SCAN": {"rho_lambda_1e-16_ohm_m2": 45.5, "mean_speed_1e5_m_s": 4.43, "ballistic_conductance_1e15_S_m2": {"(001)": 0.162, "(110)": 0.166, "(111)": 0.16}}, "PBEsol": {"rho_lambda_1e-16_ohm_m2": 57.7, "mean_speed_1e5_m_s": 3.13, "ballistic_conductance_1e15_S_m2": {"(001)": 0.121, "(110)": 0.132, "(111)": 0.13}}, "LAK": {"rho_lambda_1e-16_ohm_m2": 36.1, "mean_speed_1e5_m_s": 5.43, "ballistic_conductance_1e15_S_m2": {"(001)": 0.209, "(110)": 0.208, "(111)": 0.199}}, "HSE06": {"rho_lambda_1e-16_ohm_m2": 36.4, "mean_speed_1e5_m_s": 6.05, "ballistic_conductance_1e15_S_m2": {"(001)": 0.208, "(110)": 0.207, "(111)": 0.196}}, "r²SCAN with spin–orbit coupling": {"rho_lambda_1e-16_ohm_m2": 46.0, "mean_speed_1e5_m_s": 4.32, "ballistic_conductance_1e15_S_m2": {"(001)": 0.163, "(110)": 0.164, "(111)": 0.157}}}, "at_0_K": {"Hall_coefficient_1e-10_m3_C": {"r²SCAN": {"equal_mean_free_paths": 50.7, "equal_relaxation_times": 40.7}, "PBEsol": {"equal_mean_free_paths": 49.9, "equal_relaxation_times": 60.7}, "r²SCAN with spin–orbit coupling": {"equal_mean_free_paths": 48.9, "equal_relaxation_times": 42.7}}, "largest_change_of_a_component_with_finer_meshes_and_sheets_in_r²SCAN": {"equal_mean_free_paths": {"1e-10_m3_C": 0.059, "percent_of_the_largest_component": 0.1}, "equal_relaxation_times": {"1e-10_m3_C": 0.059, "percent_of_the_largest_component": 0.1}}}, "copper_calculated_likewise": {"Hall_coefficient_at_295_K_1e-10_m3_C": {"with_the_phonons'_scattering": {"r²SCAN": -0.399, "PBEsol": -0.389, "RPBE": -0.477}, "equal_mean_free_paths": {"r²SCAN": -0.357, "PBEsol": -0.358, "LAK": -0.35, "HSE06": -0.375}, "equal_relaxation_times": {"r²SCAN": -0.452, "PBEsol": -0.453, "LAK": -0.444, "HSE06": -0.472}}, "transverse_magnetoresistance_at_100_T_nm_percent": {"r²SCAN": 0.027, "PBEsol": 0.027, "LAK": 0.027, "HSE06": 0.028}}, "structure_in_r²SCAN": {"conventional_cell": {"lengths_A": [4.002, 4.002, 4.002], "angles_deg": [90.0, 90.0, 90.0]}, "primitive_vectors_A": [[4.002, 0.0, 0.0], [0.0, 4.002, 0.0], [0.0, 0.0, 4.002]], "fractional_sites": [["Pd", 0.0, 0.5, 0.5], ["Pd", 0.5, 0.0, 0.5], ["Pd", 0.5, 0.5, 0.0], ["Sn", 0.0, 0.0, 0.0]]}, "run_times": ["r²SCAN relaxation of the crystal, with a search for lower electronic states, in our DFT code (4 atoms): 26 s on 32 vCPUs (Intel Xeon).", "r²SCAN Fermi sheets at 295 K, with their orbits in a magnetic field, in our DFT code (4 atoms): 385 s on 16 vCPUs (Intel Xeon).", "r²SCAN Fermi sheets at 0 K, with their orbits in a magnetic field, in our DFT code, 2 runs (4 atoms): 5 to 21 s each on 16 vCPUs (AMD EPYC 9R45, Intel Xeon).", "PBEsol Fermi sheets at 295 K, with their orbits in a magnetic field, in our DFT code (4 atoms): 41 s on 16 vCPUs (AMD EPYC).", "PBEsol Fermi sheets at 0 K, with their orbits in a magnetic field, in our DFT code (4 atoms): 14 s on 16 vCPUs (AMD EPYC 9755).", "LAK Fermi sheets at 295 K, with their orbits in a magnetic field, in our DFT code (4 atoms): 118 s on 16 vCPUs (Intel Xeon).", "HSE06 Fermi sheets at 295 K, with their orbits in a magnetic field, in our DFT code (4 atoms): 78 s on 16 vCPUs (AMD EPYC).", "r²SCAN with spin–orbit coupling Fermi sheets at 295 K, with their orbits in a magnetic field, in our DFT code (4 atoms): 50 s on 16 vCPUs (AMD EPYC 9R45).", "r²SCAN with spin–orbit coupling Fermi sheets at 0 K, with their orbits in a magnetic field, in our DFT code (4 atoms): 16 s on 16 vCPUs (AMD EPYC).", "r²SCAN phonons and their Hall coefficient, in our DFT code (4 atoms): 922 s on 32 vCPUs (Intel Xeon).", "PBEsol relaxation of the crystal, with a search for lower electronic states, in our DFT code (4 atoms): 15 s on 32 vCPUs (AMD EPYC).", "PBEsol phonons and their Hall coefficient, in our DFT code (4 atoms): 496 s on 32 vCPUs (AMD EPYC).", "RPBE relaxation of the crystal, with a search for lower electronic states, in our DFT code (4 atoms): 27 s on 32 vCPUs (Intel Xeon).", "RPBE phonons and their Hall coefficient, in our DFT code (4 atoms): 1,228 s on 32 vCPUs (Intel Xeon)."]}